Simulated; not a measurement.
{"formula": "VFeCoIr", "space_group": "Pmmm", "property": "Mössbauer parameters", "of": {"nucleus": "193Ir"}, "method": {"name": "r²SCAN", "program": "dft", "known_error": "These runs use the DFT code's usual PAW data, as the ground state did."}, "notes": ["The hyperfine field rests on the calculated magnetic order, leaves out its orbital and dipolar parts, which can be as large, and isn't given as a value. It has hardly been tested at this nucleus, and may be several times off.", "Spin–orbit coupling is left out, which can move the gradients at and beside Ir. In our tests it moved some heavy elements' by next to nothing, and Bi's in Bi₂Se₃ by over half.", "The gradients are those of the magnetic state, whose order, uneven filling of the orbitals or slight distortion can give a site a gradient or an asymmetry that the structure's symmetry forbids.", "The remaining notes are on the crystal's structure and ground state.", "r²SCAN puts the magnetic metals Cr, Fe and Co too low in energy beside many of their compounds, so one that has been made can seem unstable, most of all where that element is among its competing phases.", "r²SCAN can give a metal moments that are too large, or that the real one lacks, and can choose the wrong order."], "values": {"sites": {"Ir": {"isomer_shift_mm_per_s": 1.4, "quadrupole_splitting_mm_per_s": -1.69, "Vzz_1e21_V_per_m2": -11.0, "asymmetry": 0.04, "Vzz_axis": "along c", "contact_hyperfine_field_T": null}}}, "structure": {"cell": {"a": 3.622, "b": 3.681, "c": 3.749}, "sites": [["V", "1a", 0, 0, 0], ["Fe", "1g", 0, 0.5, 0.5], ["Co", "1d", 0.5, 0, 0.5], ["Ir", "1f", 0.5, 0.5, 0]], "relaxed_in": "r²SCAN", "starting_structure": "a calculated one from the Alexandria database"}, "ground_state": {"method": "r²SCAN", "program": "dft", "energy_above_hull_meV_per_atom": 165, "magnetic_order": "ferrimagnetic"}, "notes_on_the_results": {"notes": ["The parameters are for atoms at rest. Velocities are for the γ ray of 73 keV. The splitting has the sign of eQVzz, for the ground level's tabulated quadrupole moment Q of +751 mb (Stone, IAEA, INDC(NDS)-0833, 2021).", "At Ir the calculation gives a contact hyperfine field of −53.4 T, counted as positive along the crystal's net spin moment.", "By Löwdin's projections in the DFT code, Ir's d orbitals hold 8.09 electrons, and dxy + dx²−y² − (dxz + dyz)/2 − dz² is −0.03, with z along the axis of Vzz. These counts move charge from anions to cations, so they compare only between sites with like neighbours, and to about 0.03 electron. A positive imbalance makes Vzz more positive, but uneven p orbitals, which aren't counted, often outweigh it.", "The isomer shift is against Ir metal, from the density at the nucleus by a straight line that is fitted to the measured shifts of 7 sites. So few sites make the known error itself unsure, and five of them are complex ions, which we calculated in salts of our own choice."]}, "run_times": {"this_property": ["r²SCAN single point with electric field gradients (4 atoms, 19,404 k-points, spin-polarised): 97 s on 16 vCPUs (Intel Xeon).", "r²SCAN single point with electric field gradients on a coarser k-mesh as a check (4 atoms, 7,680 k-points, spin-polarised): 47 s on 16 vCPUs (Intel Xeon).", "r²SCAN single point (4 atoms, 4,056 k-points, spin-polarised): 57 s on 16 vCPUs (AMD EPYC).", "Together these used 54 vCPU-minutes."]}}